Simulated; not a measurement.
{"formula": "Bi25GaO39", "space_group": "P1", "property": "refractive index and optical absorption", "method": {"name": "r²SCAN by independent particles, moved to HSE06's gap, without excitons, local fields, phonons or spin–orbit coupling", "program": "dft", "known_error": "In our tests on 54 crystals with direct gaps over 1.2 eV, it missed the refractive index measured below the gap by 3% on average, while Abbe numbers were about a quarter too high, and absorption near the edge was often only half the measured."}, "notes": ["If p, d or f levels of Bi form a band edge, spin–orbit coupling mixes them, which can brighten a weak or forbidden transition, though not one that parity forbids.", "The onsets share the error of HSE06's gap. In our tests on 56 compounds of Tl, Pb or Bi, HSE06 without spin–orbit coupling missed the measured gap by 0.5 eV on average, and was usually too wide.", "Coordinates of k are in the reciprocal axes of the conventional cell.", "The remaining notes are on the crystal's structure and ground state.", "With spin–orbit coupling a gap in r²SCAN is usually too narrow, so it needn't be nearer the real one than the gap without."], "caution": "Some of these results are doubtful; see the notes after them.", "structure": {"cell": {"a": 8.879, "b": 8.917, "c": 14.404, "alpha": 90.49, "beta": 90.35, "gamma": 109.78}, "sites": [["Bi", "1a", 0, 0, 0], ["Bi", "1a", -0.0093, 0.3274, 0.5182], ["Bi", "1a", 0.0312, 0.6745, 0.6737], ["Bi", "1a", 0.094, 0.6238, 0.9245], ["Bi", "1a", 0.1637, 0.8296, 0.1884], ["Bi", "1a", 0.2048, 0.1954, 0.3286], ["Bi", "1a", 0.2458, 0.0747, 0.5759], ["Bi", "1a", 0.2575, 0.734, 0.435], ["Bi", "1a", 0.2844, 0.4213, 0.7579], ["Bi", "1a", 0.3459, 0.0473, 0.8391], ["Bi", "1a", 0.3502, 0.3806, 0.0089], ["Bi", "1a", 0.4443, 0.594, 0.237], ["Bi", "1a", 0.4908, 0.8289, 0.6709], ["Bi", "1a", 0.4948, 0.4823, 0.5016], ["Bi", "1a", 0.5032, 0.8379, 0.0175], ["Bi", "1a", 0.5411, 0.1866, 0.167], ["Bi", "1a", 0.593, 0.1214, 0.4161], ["Bi", "1a", 0.6543, 0.3284, 0.6891], ["Bi", "1a", 0.7102, 0.6765, 0.8521], ["Bi", "1a", 0.7547, 0.257, 0.9379], ["Bi", "1a", 0.7982, 0.9295, 0.247], ["Bi", "1a", 0.8206, 0.867, 0.5095], ["Bi", "1a", 0.8438, 0.5477, 0.3373], ["Bi", "1a", 0.9154, 0.0828, 0.7451], ["Bi", "1a", 0.9961, 0.3606, 0.1574], ["Ga", "1a", 0.7668, 0.6047, 0.0902], ["O", "1a", 0.0086, 0.1058, 0.2107], ["O", "1a", 0.0166, 0.6088, 0.4567], ["O", "1a", 0.09, 0.3192, 0.0326], ["O", "1a", 0.1558, 1.0021, 0.7067], ["O", "1a", 0.1846, 0.6669, 0.7815], ["O", "1a", 0.1971, 0.1494, 0.9042], ["O", "1a", 0.211, 0.6635, 0.2725], ["O", "1a", 0.2583, 0.7239, 0.5929], ["O", "1a", 0.2652, 0.8326, 0.9738], ["O", "1a", 0.274, 0.3154, 0.5927], ["O", "1a", 0.2945, 0.357, 0.2209], ["O", "1a", 0.3094, 0.035, 0.2794], ["O", "1a", 0.3195, 0.5284, 0.4202], ["O", "1a", 0.3334, 0.5278, 0.9015], ["O", "1a", 0.3853, 0.6059, 0.0924], ["O", "1a", 0.4484, 0.2858, 0.4044], ["O", "1a", 0.4572, 0.2952, 0.7886], ["O", "1a", 0.4773, 0.9274, 0.148], ["O", "1a", 0.4813, 0.0995, 0.604], ["O", "1a", 0.4893, 0.5909, 0.7082], ["O", "1a", 0.52, 0.1123, 0.9623], ["O", "1a", 0.5749, 0.8025, 0.537], ["O", "1a", 0.652, 0.5077, 0.1947], ["O", "1a", 0.6656, 0.5053, 0.9823], ["O", "1a", 0.6897, 0.6434, 0.404], ["O", "1a", 0.688, 0.1842, 0.2799], ["O", "1a", 0.7022, 0.1613, 0.7723], ["O", "1a", 0.7578, 0.3299, 0.4711], ["O", "1a", 0.7689, 0.2241, 0.0926], ["O", "1a", 0.7829, 0.819, 0.0941], ["O", "1a", 0.7695, 0.8501, 0.7222], ["O", "1a", 0.8127, 0.5292, 0.7844], ["O", "1a", 0.8247, 0.0418, 0.919], ["O", "1a", 0.8202, 0.0214, 0.4028], ["O", "1a", 0.8837, 0.0989, 0.5922], ["O", "1a", 0.9582, 0.7959, 0.2854], ["O", "1a", 0.9575, 0.7942, 0.9038], ["O", "1a", 0.9662, 0.4203, 0.6475], ["O", "1a", 0.972, 0.5912, 0.0987]], "relaxed_in": "r²SCAN", "starting_structure": "a calculated one from the Materials Project"}, "values": {"refractive_index_at_long_wavelengths": 2.35, "electronic_permittivity": 5.51, "refractive_index_at_589_nm": 2.45, "birefringence_at_long_wavelengths": 0.006, "birefringence_at_589_nm": 0.008, "abbe_number": 17, "onset_of_direct_absorption_at_1_per_μm_eV": 3.77, "onset_above_band_gap_eV": 0.34, "onset_of_direct_absorption_at_10_per_μm_eV": 4.01, "direct_absorption_at_589_nm_per_μm": 0, "efficiency_of_an_ideal_solar_cell_0.5_μm_thick_by_direct_absorption_percent": 0.4}, "ground_state": {"method": "r²SCAN", "program": "dft", "energy_above_hull_meV_per_atom": 3, "magnetic_order": "none"}, "notes_on_the_results": {"notes": ["Every transition is moved up by 0.67 eV, which makes the least direct gap 3.61 eV, as in HSE06. The band gap in HSE06 is 3.42 eV, and without phonons nothing is absorbed between the two. The calculated cell is nearly 2 copies of a smaller one, whose bands it folds together, so the least direct gap here may be an indirect gap of that smaller cell.", "The transition across r²SCAN's least direct gap, at the zone-boundary point k = (0.5, −0.5, 0) in this cell's folded zone, is weak: its Kane energy 2|p|²/m is 0.01 eV, as a mean over polarisations. That is summed over the 2 transitions within about 0.03 eV of the lowest. The first transition at that point whose mean Kane energy is 1 eV or more lies 0.52 eV higher.", "The polarisations' onsets lie close together: their spread, from where one reaches 1 per μm to where all do, is 0.02 eV.", "Up to 11 eV, the mean ε₂, smoothed by 0.1 eV, has a peak of 8.2 at 6.4 eV.", "Spin–orbit coupling, which is left out, narrows the band gap by 0.27 eV, and may move the onsets by as much.", "The remaining notes are on the crystal's structure and ground state.", "The ground state's band edges weren't searched for again with spin–orbit coupling, so its gap with that may be too wide.", "Without spin–orbit coupling, a wide gap in r²SCAN of an oxide of Bi is typically within about 10% of the measured edge of absorption."]}, "run_times": {"this_property": ["HSE06 single point with band energies (65 atoms, 6 k-points, bands at 6 k-points): 2.2 min on 32 vCPUs (AMD EPYC).", "r²SCAN single point with independent-particle optics (65 atoms, 18 k-points, 527 bands, k·p interpolation between the k-points): 3.1 min on 16 vCPUs (AMD EPYC).", "r²SCAN single point with independent-particle optics (65 atoms, 18 k-points, 1 k-point for the optics, 107 empty bands): 82 s on 16 vCPUs (AMD EPYC).", "Together these used 2.4 vCPU-hours."]}}